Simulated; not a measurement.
{"fragment": "C2H5", "formula": "C2H5", "covered_by": "I*, 5 in the cell, or 4.8 a nm²", "face": "Ir(111)", "about": "Part of a network of reactions for the thermal atomic layer deposition of Ir on itself. The slab was cut from the crystal at rev-vdW-DF2's lattice (a = 3.859 Å), and is 11.1 Å thick, with its lowest 67% of atoms held. In rev-vdW-DF2's tests of this slab with Cl, CO and an adatom, a finer k-mesh than the energies' moved an energy of adsorption by up to 0.02 eV (1.0%), a wider cell (where the site was the same) by 0.05 eV (2.3%), and more held layers by 0.06 eV (2.9%), where the percentages are of those energies' mean size.", "method": "Plane-wave PAW DFT in our DFT code. rev-vdW-DF2 made the structures and vibrations, from starts that learned potentials proposed, and r²SCAN+rVV10, optB88-vdW and RPBE are single points on those structures. optB88-vdW is close kin to rev-vdW-DF2, so their agreement shows little. RPBE has no dispersion, so it binds large fragments too weakly, to the slab and to each other. A star marks what is adsorbed. Energies are electronic, with no zero-point energy unless they say so. PET-MAD ran with D3 dispersion. The slab is Ir96, with its lowest 64 atoms held, in a cell of 1.03 nm² by 27.5 Å, with a dipole correction. Its k-mesh is 2×2 shifted for structures and 3×3 shifted for energies, which are extrapolated from a Gaussian smearing of 0.2 eV. Each energy had a search for lower electronic states. rev-vdW-DF2's also tested for a magnet, and the other methods have spin only where it found one. In a bond or a structure the slab's atoms are marked (s) and the layer's (l), and z is from the slab's highest atom under the layer alone. Atoms count as bonded within 1.22 times the sum of their covalent radii plus 0.1 Å, and hollows of different stacking aren't told apart. Wavenumbers are with the slab held still, so by the reduced mass the stretch of a bond to one of its atoms is too low, by up to about half where that atom is much the lighter. The layer is held still too, so the stretch of a heavy atom's bond to one of its light atoms can be several times too low. The layer's copies are spectators, and whatever the equation names is added to them. Every structure has that same count, which stay whole on the slab but are arranged anew, and its energy is taken against the layer alone, as its own search arranged it, which needn't be the lowest way. What is added can squeeze the spectators into the rest of a small cell, which can cost more than on a wide face at this coverage. Only a metal atom that is added, bare or in a complex, may bond to spectators, and not if one of its ligands is their like. Any other bond to one counts as another species, and so as another step. Whether such a layer would form, or last at a process's temperature, isn't tested here.", "the_layer_alone_in_rev-vdW-DF2": {"copies_by_their_bonds": {"I to 3 Ir": 4, "I to 2 Ir": 1}}, "known_errors": ["Against 9 binding energies of H, O and small molecules on Ru, Rh and Ir, derived from measurements, the mean absolute error was 0.33 eV (29% of the mean size) in rev-vdW-DF2, 0.49 (43%) in r²SCAN+rVV10, 0.33 (29%) in optB88-vdW and 0.29 (25%) in RPBE. In rev-vdW-DF2, all of them were too strong. RPBE's error is mostly that of NH₃ and two alkanes, which it binds too weakly or not at all. In rev-vdW-DF2, 7 differences between them of over 0.2 eV (0.61 on average) were 25% off, and 100% had the right sign. So rev-vdW-DF2 missed our pass mark (0.2 eV and 25%, with differences under 50% off and 85% right in sign). Trends between faces are barely tested. No measured case had a halogen, a precursor or a large ligand, or was on Mo or a compound.", "That check is of clean faces. Among spectators only two values were checked, water's binding among O on Ru and CO's barrier to burning among O on Rh (with 0.44 of a layer, against the measured 0.5), and the mean absolute error was 0.18 eV (20% of the mean size) in rev-vdW-DF2, 0.33 (37%) in r²SCAN+rVV10, 0.18 (21%) in optB88-vdW and 0.27 (30%) in RPBE. These are too few for a pass.", "A lower arrangement may exist. A fragment that is no step's reactant has seldom had such a start.", "Of 161 random states and tops on covered faces, a search twice as long from another seed found one lower by over 0.1 eV for 29 (18%), by 1.12 eV at most, and only a higher one for 25. It found one for 1 of the 2 that had none.", "In 14 random cases with no spin in the narrower cells, VASP's r²SCAN+rVV10 gave the saddles' heights over their two ends within 0.008 eV of this program's on average (1.0% of their mean size), and 0.04 eV at worst."], "search": "The learned potential PET-MAD relaxed 72 starts, and then 32 changes to the lowest. Some were set aside, as it bonded to a spectator (24 starts); it broke up (1 start). Another learned potential relaxed the lowest again. DFT relaxed 5 of the proposed structures.", "reaction": "2 CH4(g) → C2H5* + 1.5 H2(g)", "its_energy_eV": {"covered": {"rev-vdW-DF2": 1.24, "r²SCAN+rVV10": 1.28, "optB88-vdW": 1.19, "RPBE": 2.3, "range": "1.11 eV, 74% of their mean size (0.09 eV without RPBE)", "signs": "agree"}, "clean": {"rev-vdW-DF2": 0.78, "r²SCAN+rVV10": 0.78, "optB88-vdW": 0.75, "RPBE": 1.58}}, "rise_from_the_clean_face_eV": {"rev-vdW-DF2": 0.46, "r²SCAN+rVV10": 0.51, "optB88-vdW": 0.44, "RPBE": 0.72, "range": "0.28 eV, 53% of their mean size (0.07 eV without RPBE)", "signs": "agree"}, "in_rev-vdW-DF2": {"bonded": "C to 1 Ir", "bonded_on_the_clean_face": "C to 1 Ir", "bonds_to_the_slab_Å": {"C1–Ir(s)": [2.14]}, "own_bonds_Å": {"C1–H2": 1.1, "C1–H3": 1.1, "C1–C4": 1.52, "C4–H5": 1.1, "C4–H6": 1.11, "C4–H7": 1.11}, "bader_charge_e": -0.15, "bader_charges_e": {"C1": -0.11, "H2": -0.01, "H3": -0.01, "C4": 0.01, "H5": -0.01, "H6": -0.01, "H7": -0.02}, "work_function_eV": {"the_layer_alone": 4.37, "with_it": 4.37}, "wavenumbers_cm-1": "91 153 215 230 250 452 645 886 936 986 1128 1195 1339 1397 1410 1415 2869 2911 2935 2984 3019", "to_the_nearest_spectators_Å": ["H5–I(l) 2.85", "H7–I(l) 2.90", "H3–I(l) 2.97"], "structure_Å": "C1 0.00 0.00 2.27; H2 -0.82 0.63 2.66; H3 -0.26 -1.04 2.50; C4 1.32 0.35 2.95; H5 1.56 1.42 2.92; H6 1.30 0.04 4.01; H7 2.18 -0.17 2.48; Ir(s) -0.13 0.17 0.15; I(l) -0.25 3.53 2.25; I(l) 2.52 -3.04 2.21; I(l) -1.99 -3.45 2.36"}, "run_times": ["a search for a fragment's layers with the learned potential PET-MAD (106 atoms): 1,643 s on 16 vCPUs (AMD EPYC).", "anneals by molecular dynamics, and relaxations with a learned potential, and not DFT (101 atoms): 94 s on one shared H100.", "relaxations with a learned potential, and not DFT, 2 runs (101 to 108 atoms): 1 to 2 s each on one shared H100.", "rev-vdW-DF2 relaxation of a slab in our DFT code, 9 runs (101 to 108 atoms): 98 to 190 s each on 16 vCPUs (AMD EPYC, Intel Xeon).", "rev-vdW-DF2 single point on a slab in our DFT code, with a search for lower electronic states, 3 runs (101 to 108 atoms): 50 to 682 s each on 16 vCPUs (AMD EPYC, Intel Xeon).", "a search for a fragment's poses with the learned potential PET-MAD (103 atoms): 162 s on 16 vCPUs (AMD EPYC).", "a search for a fragment's poses among spectators with the learned potential PET-MAD (108 atoms): 341 s on 16 vCPUs (Intel Xeon).", "r²SCAN+rVV10 single point on a slab in our DFT code, with a search for lower electronic states, 2 runs (101 to 108 atoms): 342 to 651 s each on 16 vCPUs (AMD EPYC, Intel Xeon).", "optB88-vdW single point on a slab in our DFT code, with a search for lower electronic states, 2 runs (101 to 108 atoms): 90 to 132 s each on 16 vCPUs (AMD EPYC).", "RPBE single point on a slab in our DFT code, with a search for lower electronic states, 2 runs (101 to 108 atoms): 75 to 89 s each on 16 vCPUs (AMD EPYC, Intel Xeon).", "rev-vdW-DF2 force constants of an adsorbate by finite differences in our DFT code, 2 runs (108 atoms): 448 to 593 s each on 16 vCPUs (Intel Xeon)."]}